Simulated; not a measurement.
{"formula": "ZnMoO4", "space_group": "P-1", "property": "vacancy", "of": {"defect": "Mo vacancy", "site": ["Mo", "2i", 0.4944, 0.0111, 0.2434], "charge": 0}, "method": {"name": "r²SCAN supercell, relaxed in a fixed cell", "program": "dft", "known_error": "In 25 pure metals the vacancy's energy was 0.3 eV from the measured one on average and up to 1.1 eV off, and five vacancies other than O's in compounds with a gap were 0.2 to 1.1 eV too low; no alloy or metallic compound was checked, and of magnetic compounds only two oxides, whose O vacancies were 0.3 and 0.9 eV too high."}, "notes": ["Those differ slightly, which adds to the error of any difference between the runs, and can by itself fail a check.", "It is in a supercell of 108 atoms that repeats every 11.4 Å.", "In the compound the chemical potential of Mo is at most its element's, and wherever it is lower, the vacancy costs less by as much.", "Only the neutral defect was calculated, though in a crystal with a gap a charged one may cost less.", "An element's sites are numbered in the order in which the structure lists them.", "The remaining notes are on the crystal's structure and ground state.", "In a wide-gap oxide of Ti, V, Nb, Ta, Mo or W, the gap in r²SCAN is typically 0 to 15% below the measured edge of absorption, by our tests."], "structure": {"cell": {"a": 6.955, "b": 8.341, "c": 9.695, "alpha": 96.59, "beta": 107.03, "gamma": 101.72}, "sites": [["Zn", "2i", 0.0321, 0.1144, 0.2875], ["Zn", "2i", 0.2537, 0.6951, 0.91], ["Zn", "2i", 0.4661, 0.3054, 0.512], ["Mo", "2i", 0.0224, 0.2962, 0.625], ["Mo", "2i", 0.3003, 0.3969, 0.1602], ["Mo", "2i", 0.4944, 0.0111, 0.2434], ["O", "2i", 0.0221, 0.123, 0.7143], ["O", "2i", 0.0486, 0.268, 0.143], ["O", "2i", 0.1424, 0.272, 0.4837], ["O", "2i", 0.1519, 0.4805, 0.753], ["O", "2i", 0.235, 0.7011, 0.4613], ["O", "2i", 0.2545, 0.5618, 0.0725], ["O", "2i", 0.2642, 0.8668, 0.7625], ["O", "2i", 0.3398, 0.9048, 0.07], ["O", "2i", 0.3506, 0.1374, 0.3179], ["O", "2i", 0.441, 0.2892, 0.0768], ["O", "2i", 0.4466, 0.4776, 0.3501], ["O", "2i", 0.4498, 0.1345, 0.6462]], "relaxed_in": "r²SCAN", "starting_structure": "a measured one from the Crystallography Open Database"}, "values": {"formation_energy_with_its_atom_put_in_its_element_eV": 11.22, "element_as": "bcc Mo (space group Im-3m)", "change_of_net_moment_muB": 0.0}, "ground_state": {"method": "r²SCAN", "program": "dft", "energy_above_hull_meV_per_atom": 0, "magnetic_order": "none"}, "notes_on_the_results": {"notes": ["Of the sites that DFT relaxed, the cheapest is Mo3. With no atom moved, it would take 22.08 eV in a run without spin, and perhaps far less with spin.", "Relaxing moves the nearest atoms: 4 O by between 1.09 Å inwards and 0.05 Å outwards. That counts only the distance from the site, and the whole move is up to 1.65 Å. The distances that shorten by 0.4 Å or more, to under 3.6 Å, are 1 O–O from 2.80 to 1.35 Å, 2 O–O from 2.90 to 1.48 Å, 1 O–Zn from 4.03 to 2.85 Å, 1 O–Zn from 3.86 to 2.88 Å, 1 O–Zn from 4.53 to 3.04 Å, 1 O–Zn from 4.44 to 3.16 Å and 6 more, which may include new bonds.", "The crystal's gap in r²SCAN is 3.90 eV, and the vacancy leaves 4.0 electrons in it, about 1.0 eV above the valence band. Further filled levels lie up to about 0.3 eV above the valence band.", "A learned potential (PET-OMat) gave DFT its first guesses. It also pushed the atoms around this vacancy to look for other minima, and found six low ones. None of those led DFT to a clearly lower form. From the undistorted crystal, DFT reached the same energy. 12 further starting structures for DFT, on two of the sites, had a new bond or two between the vacancy's anions. Those gave no clearly lower form. Also relaxed: Mo3 from a pushed guess, 0.20 eV higher (its largest move is O's 1.57 Å, its shortest new contact is O–O at 1.32 Å and its highest filled level lies about 1.1 eV above the valence band); Mo1 from its first guess, 0.60 eV higher (its largest move is O's 2.00 Å, its shortest new contact is O–O at 1.23 Å and its highest filled level lies about 2.0 eV above the valence band); Mo3 from another pushed guess, 0.64 eV higher (its largest move is O's 2.05 Å, its shortest new contact is O–O at 1.27 Å and its highest filled level lies about 0.9 eV above the valence band); Mo1 from a starting structure with bonded anions, 0.71 eV higher; Mo1 from a starting structure with bonded anions, 0.86 eV higher; Mo3 from a starting structure with bonded anions, 1.01 eV higher; Mo1 from a starting structure with bonded anions, 1.06 eV higher; Mo3 from another pushed guess, 1.07 eV higher; Mo1 from a pushed guess, 1.12 eV higher; Mo1 from another pushed guess, 1.27 eV higher. A further site was relaxed only with that potential, which puts Mo2 higher, though it can misrank them."]}, "run_times": {"this_property": ["The learned potential PET-OMat, relaxations of a supercell with a vacancy (107 atoms, 3 defect positions): 11 min on 16 vCPUs (AMD EPYC).", "r²SCAN relaxation in a fixed cell, 35 runs (4 k-points): from 45 s (108 atoms, 6 steps) to 5.5 min (107 atoms, spin-polarised, 30 steps) on 16 vCPUs (AMD EPYC), summing to 80 min.", "r²SCAN single point, 53 runs: from 14 s (36 atoms, 36 k-points) to 3.0 min (107 atoms, 4 k-points, spin-polarised) on 16 vCPUs, summing to 53 min.", "r²SCAN single point (36 atoms, 12 k-points): 20 s on 4 vCPUs (AMD EPYC).", "r²SCAN single point, 8 runs (107 atoms, 4 k-points, spin-polarised): 3.1 to 26 min each on 16 vCPUs, summing to 72 min.", "Together these used 58 vCPU-hours.", "Its runs, timed or not, include those on the perfect crystal, but not any shared ones behind its element's energy."]}}